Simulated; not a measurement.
{"formula": "Ce2FeO2S2", "space_group": "C2/m", "property": "orbital make-up of the electronic states", "method": {"name": "r²SCAN, with Löwdin's projections of the states", "program": "our DFT code", "known_error": "In our tests on 61 crystals, our DFT code and VASP agreed within 0.05 eV on a centre and 1 point on a share nine times in ten, but another choice of orbitals often changes a share by 10 to 60% of itself, and typically moves a centre by 0.1 eV, or by 0.3 for an early metal's d and 0.7 for a metal's p."}, "notes": ["Our DFT code projects the states on free atoms' orbitals, made orthogonal by Löwdin's method, and our own script averages over energy, so counts and shares are approximate.", "A shell's centre is the mean energy of the middle 80% of its filled states, over all its element's atoms, and its marks are the means around their 10% and 90% points. Its count includes its share of the bonds, so a formally empty shell has one too.", "What a shell has below the lowest energy that is counted, as in the 2s bands of N, O and F, is left out, so its count can be short.", "Energies are from the valence-band top, and states are counted down to −12 eV. A shell may have gaps between its marks, so its centre is a mean and needn't be a level. Weight in a distant band can pull a mark far out, and the centre too.", "The shares of the highest filled and the lowest empty state are means over any states that are degenerate with them. Those within 0.3 eV can differ, since a flatter band nearby can outweigh that state.", "The rest of the states lies in shells that aren't named, such as most elements' outer s, or in no orbital, as between the atoms. Most metals' empty p shells aren't projected on, so their neighbours' counts and shares take in part of that weight.", "The d shell of Ce is wide enough to take in part of the neighbours' states, so its weight in the filled states can be too high.", "These states are calculated without spin–orbit coupling, which would split Ce 4f.", "The remaining notes are on the crystal's structure and ground state.", "r²SCAN leaves the 4f electron of trivalent Ce at the Fermi level, which can make an insulator a metal. A partly filled 4f shell has several states in r²SCAN, and a calculation can end in one that is up to 0.1 eV per atom above the lowest.", "Beside the open 4f shell of trivalent Ce, Eu or Yb, the gap in r²SCAN usually opens at the 4f levels, and was 4 to 8 times too narrow in our tests on five oxides.", "r²SCAN can choose the wrong magnetic order, or give one to a crystal that really has none.", "r²SCAN puts the magnetic metals Cr, Fe and Co too low in energy beside many of their compounds, so this crystal's energy above the hull may be too high."], "structure": {"cell": {"a": 11.171, "b": 3.856, "c": 6.852, "beta": 121.5}, "sites": [["Ce", "4i", 0.1889, 0, 0.7269], ["Fe", "2a", 0, 0, 0], ["O", "4i", 0.1934, 0, 0.0818], ["S", "4i", 0.4392, 0, 0.6817]], "relaxed_in": "r²SCAN", "starting_structure": "a calculated one from the Alexandria database"}, "values": {"filled_shells": {"Ce 5d": {"electrons_per_atom": 1.3, "centre_eV": -4.73, "lower_mark_eV": -6.3, "upper_mark_eV": -2.5}, "Ce 4f": {"electrons_per_atom": 1.2, "centre_eV": -0.48, "lower_mark_eV": -3.9, "upper_mark_eV": 0.0}, "Fe 3d": {"electrons_per_atom": 6.3, "centre_eV": -3.51, "lower_mark_eV": -6.1, "upper_mark_eV": -0.8}, "O 2p": {"electrons_per_atom": 4.8, "centre_eV": -5.2, "lower_mark_eV": -6.5, "upper_mark_eV": -3.2}, "S 3p": {"electrons_per_atom": 4.8, "centre_eV": -3.56, "lower_mark_eV": -5.3, "upper_mark_eV": -2.2}}, "shares_within_0.3_eV_of_the_valence_band_top_percent": {"Ce 4f": 95, "Ce 5d": 2, "Fe 3d": 1, "O 2p": 1, "S 3p": 1}, "shares_within_0.3_eV_of_the_conduction_band_bottom_percent": {"Ce 4f": 59, "Fe 3d": 26, "Ce 5d": 10, "O 2p": 2, "S 3p": 1, "the rest": 2}, "shares_of_the_highest_filled_state_percent": {"Ce 4f": 96, "S 3p": 1, "O 2p": 1, "Ce 5d": 1}, "shares_of_the_lowest_empty_state_percent": {"Ce 4f": 42, "Fe 3d": 37, "Ce 5d": 15, "O 2p": 3, "the rest": 3}}, "ground_state": {"method": "r²SCAN", "program": "our DFT code", "energy_above_hull_meV_per_atom": 83, "magnetic_order": "antiferromagnetic"}, "run_times": {"this_property": ["Our DFT code, r²SCAN single point with density of states (14 atoms, 120 k-points, 880-point k-mesh for the density of states, spin-polarised): 5.7 min on 16 vCPUs (Intel Xeon)."]}}